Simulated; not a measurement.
{"reaction": "Zn(SiH3)2 → Zn(SiH3) + SiH3", "what": "Loss of SiH3 from bis(silyl)zinc as a radical, in the gas", "ligands": {"SiH3": "silyl"}, "about": "Each species is calculated as one uncharged molecule in vacuum, in its lowest form found, whatever its form in a real solid, liquid or vapour. Molecules are chosen to fill series, and some have never been made.", "series": ["Loss of SiH3 from M(SiH3)2 as a radical, in the gas", "Loss of X from Zn(SiH3)X as a radical, in the gas", "Loss of X from ZnX2 as a radical, in the gas", "Loss of SiH3 from Zn(SiH3)Z as a radical, in the gas"], "method": {"program": "The DFT code, in Gaussian basis sets, with all electrons and scalar relativity (X2C).", "structures": "Shapes, conformers and spins were searched with the learned potential OrbMol-v2. The lowest few of each spin were then relaxed in PBE0-D3(BJ), which also gave the harmonic vibrations. That used x2c-TZVPPall on C and H, and the energies' basis on other atoms.", "energies": "Single points on those structures, each with a search for lower electronic states, in x2c-TZVPPall (quadruple zeta from K on) with added diffuse functions, and with no counterpoise correction. Open shells are unrestricted, and so is a singlet where that lowers it. Each species has the spin that is lowest in ωB97M-V, which is the main method. ωB97M(2) is a double hybrid.", "CCSD(T)": "On restricted Hartree–Fock orbitals, in x2c-TZVPPall, plus MP2's change on going to x2c-QZVPPall with added diffuse functions. Hf to Hg instead have cc-pwCVTZ-PP and cc-pwCVQZ-PP, with core potentials. The valence is correlated, with any shells just under it, and the rest is frozen. It isn't extrapolated to a complete basis.", "thermal_terms": "An ideal gas at 1 bar, of rigid rotors with PBE0-D3(BJ)'s unscaled harmonic vibrations. The entropy of modes under about 100 cm⁻¹ is damped by Grimme's formula. Only one conformer counts, so entropies and free energies of floppy molecules are rough. All the methods share these terms, and the spin–orbit shift.", "charges_and_bond_orders": "Intrinsic charges and spin populations come from the DFT code's own form of intrinsic atomic orbitals, and bond orders are Wiberg–Mayer indices in similar orbitals.", "spin_orbit_coupling": "Only degenerate radicals' first-order lowering is counted, from their PBE0 orbitals, or for a free atom from the DFT code's built-in PBE atom."}, "check_against_measurements": "On 36 measured main-group bond enthalpies (nearly all to H, halogens or alkyls, and none of them to Ga or In), ωB97M-V is off by a mean of 10 kJ/mol (3.1%), and passes the marks that were set beforehand. Its changes between like molecules are 18% off, and 40 of the 40 clear ones have the right sign. The other methods' mean errors are PBE0-D3(BJ) 4.7% on 39, r²SCAN-D4 5.4% on 39, ωB97M(2) 3.3%, CCSD(T) 3.3% on 38. Cases that the two ωB97M functionals were probably fitted to don't count for those.", "check_of_the_search": "Of 139 random reactions that were searched again, with 2.5 times the effort and other random starts, 0 of 263 species and 2 of 32 saddles came out over 4 kJ/mol lower. The largest fall in a barrier was 41 kJ/mol (13%). The reaction enthalpies moved by a mean of 0.1 kJ/mol (0.04%). That leaves out 1 whose repeat hadn't ended.", "products_less_reactants": {"enthalpy_at_298_K_kJ_per_mol": {"ωB97M-V": 280.3, "PBE0-D3(BJ)": 266.6, "r²SCAN-D4": 261.2, "ωB97M(2)": 280.5, "CCSD(T)": 283.3}, "agreement": "The 5 values agree on its sign. They span 22 kJ/mol, or 8% of ωB97M-V's.", "its_parts_kJ_per_mol": {"ωB97M-V electronic energy": 288.6, "spin–orbit shift": 0.0, "PBE0-D3(BJ) zero-point energy": -10.1, "heating to 298 K": 1.9}, "PBE0-D3(BJ)_entropy_at_298_K_J_per_mol_K": 160, "ωB97M-V_Gibbs_energy_at_1_bar_kJ_per_mol": {"298 K": 233, "500 K": 198, "700 K": 164}, "D3(BJ)_dispersion's_part_of_PBE0's_value_kJ_per_mol": 3.9}, "the_broken_bond_in_PBE0-D3(BJ)": {"ligand": "SiH3", "distances_Å": {"Zn–Si": 2.373}, "bond_order": 0.58, "relaxed_force_constant_N_per_m": 128, "ligand's_intrinsic_charge_e": -0.48, "ligand's_Bader_charge_e": -0.15, "electronic_energy_to_part_the_unrelaxed_fragments_kJ_per_mol": 281, "their_relaxation_afterwards_kJ_per_mol": {"the rest": -3, "the ligand": -4}}, "ceilings_on_the_rate": {"method": "A rough ceiling, as no path was searched: the equilibrium constant, times the rate at which the two products would rejoin if every collision of hard spheres 5 Å across did so, and at most kT/h. A barrier to rejoining, a change of spin or the need to line up makes the real rate lower, perhaps by powers of ten. It's the forward rate alone, in the high-pressure limit, so a small molecule at a reactor's pressure can be far slower, and a surface far faster. The rates aren't checked against measurements, and an error of 10 kJ/mol changes one 8-fold at 300 °C. The methods share their entropies, whose error can be tenfold too, and isn't in the spread.", "200 °C": {"log10_of_the_rate_per_s": {"ωB97M-V": -12.5, "PBE0-D3(BJ)": -11.0, "r²SCAN-D4": -10.4, "ωB97M(2)": -12.5, "CCSD(T)": -12.8}, "spread_across_methods_in_powers_of_ten": 2.4, "in_ωB97M-V": {"set_by": "the products' parting", "ΔH_kJ_per_mol": 279, "log10_of_the_prefactor_of_exp(−ΔH/RT)_per_s": 18.3}}, "300 °C": {"log10_of_the_rate_per_s": {"ωB97M-V": -7.1, "PBE0-D3(BJ)": -5.8, "r²SCAN-D4": -5.3, "ωB97M(2)": -7.1, "CCSD(T)": -7.4}, "spread_across_methods_in_powers_of_ten": 2.0, "in_ωB97M-V": {"set_by": "the products' parting", "ΔH_kJ_per_mol": 277, "log10_of_the_prefactor_of_exp(−ΔH/RT)_per_s": 18.2}}, "400 °C": {"log10_of_the_rate_per_s": {"ωB97M-V": -3.3, "PBE0-D3(BJ)": -2.2, "r²SCAN-D4": -1.8, "ωB97M(2)": -3.3, "CCSD(T)": -3.5}, "spread_across_methods_in_powers_of_ten": 1.7, "in_ωB97M-V": {"set_by": "the products' parting", "ΔH_kJ_per_mol": 276, "log10_of_the_prefactor_of_exp(−ΔH/RT)_per_s": 18.1}}}, "species": [{"species": "Zn(SiH3)2", "name": "bis(silyl)zinc", "formula": "H6Si2Zn", "spin": "singlet", "starts_relaxed": {"by the learned potential": 16, "by DFT, until clearly higher": 1}, "in_PBE0-D3(BJ)": {"bonds_to_the_centre": [{"ligand": "SiH3", "count": 2, "distances_Å": {"Zn–Si": 2.372}, "bond_order": 0.58, "relaxed_force_constant_N_per_m": 128, "ligand's_intrinsic_charge_e": -0.48}], "angles_degrees": {"Si–Zn–Si": [180]}, "centre's_charge_e": {"intrinsic": 0.96, "Bader": 0.3}, "dipole_moment_D": 0.0, "highest_filled_level_eV": -6.88, "orbital_gap_eV": 5.43, "zero_point_energy_kJ_per_mol": 126.1, "entropy_at_298_K_J_per_mol_K": 337, "strongest_harmonic_infrared_bands_[cm⁻¹,km/mol]": [[365, 28], [836, 626], [940, 142], [2178, 188], [2190, 382]], "atoms_Å": "Zn 0.000 0.000 0.000; Si -0.189 -2.320 -0.456; H -0.979 -3.031 0.591; H 1.145 -2.983 -0.519; H -0.865 -2.579 -1.760; Si 0.190 2.321 0.456; H -1.098 3.038 0.228; H 1.212 2.978 -0.410; H 0.587 2.580 1.870"}}, {"species": "Zn(SiH3)", "name": "(silyl)zinc", "formula": "H3SiZn", "spin": "doublet", "⟨S²⟩_in_ωB97M-V": 0.757, "starts_relaxed": {"by the learned potential": 16, "by DFT, until clearly higher": 3}, "in_PBE0-D3(BJ)": {"bonds_to_the_centre": [{"ligand": "SiH3", "count": 1, "distances_Å": {"Zn–Si": 2.484}, "bond_order": 0.66, "relaxed_force_constant_N_per_m": 72, "ligand's_intrinsic_charge_e": -0.47}], "centre's_charge_e": {"intrinsic": 0.47, "Bader": 0.12}, "centre's_intrinsic_spin_population": 0.47, "dipole_moment_D": 0.57, "highest_filled_level_eV": -5.11, "orbital_gap_eV": 2.68, "zero_point_energy_kJ_per_mol": 60.6, "entropy_at_298_K_J_per_mol_K": 280, "strongest_harmonic_infrared_bands_[cm⁻¹,km/mol]": [[319, 31], [814, 301], [932, 72], [2177, 73], [2198, 178]], "atoms_Å": "Zn 0.000 0.000 0.000; Si 0.340 1.094 -2.204; H -0.782 2.026 -2.510; H 1.608 1.876 -2.219; H 0.409 0.081 -3.295"}}, {"species": "SiH3", "name": "silyl radical", "formula": "H3Si", "smiles": "[SiH3]", "spin": "doublet", "⟨S²⟩_in_ωB97M-V": 0.751}], "run_times": ["search over shapes, conformers and spins, with the learned potential OrbMol-v2, 3 runs (4 to 9 atoms): 11 to 17 s each on 4 vCPUs (AMD EPYC).", "PBE0-D3(BJ) relaxations and vibrations, in the DFT code, 3 runs (4 to 9 atoms): 9 to 103 s each on 4 vCPUs (AMD EPYC).", "single points in four functionals, with PBE0's charges and bond orders, in the DFT code, 3 runs (4 to 9 atoms): 11 to 70 s each on 4 vCPUs (AMD EPYC).", "CCSD(T) in a triple-zeta basis, and MP2 in a quadruple-zeta one, in the DFT code (9 atoms): 36 s on 8 vCPUs (AMD EPYC).", "CCSD(T) in a triple-zeta basis, and MP2 in a quadruple-zeta one, in the DFT code, 2 runs (4 to 5 atoms): 4 to 64 s each on 4 vCPUs (AMD EPYC).", "PBE0-D3(BJ) single points of the two unrelaxed fragments, in the DFT code (5 atoms): 8 s on 4 vCPUs (AMD EPYC)."]}